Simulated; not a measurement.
{"step": "cyclo[CH(SiCl3)CHCHCHCH]* → (Cp)* + SiCl3*", "abbreviations": {"Cp": "cyclopentadienyl, C5H5"}, "face": "NiSi(010)", "about": "Part of a network of reactions for the thermal atomic layer deposition of NiSi on itself. The slab was cut from the crystal at rev-vdW-DF2's lattice (a = 5.156, b = 3.364, c = 5.600 Å), and is 6.7 Å thick, with its lowest 40% of atoms held and Ni and Si outermost. In rev-vdW-DF2 its surface energy is 16% above that of the lowest face that was tried, (111), at chemical potentials midway between those of the film's equilibria with its two neighbouring solids. In rev-vdW-DF2's tests of this slab with Cl, CO and an adatom, a finer k-mesh than the energies' moved an energy of adsorption by up to 0.01 eV (0.9%), a wider cell (where the site was the same) by 0.05 eV (3.9%), and more held layers by 0.03 eV (2.3%), where the percentages are of those energies' mean size. Large adsorbates in the wide cell also shift the top atoms sideways, by up to 0.5 Å, which those tests don't cover. ", "method": "Plane-wave PAW DFT in our DFT code. rev-vdW-DF2 made the structures and vibrations, from starts that learned potentials proposed, and r²SCAN+rVV10, optB88-vdW and RPBE are single points on those structures. optB88-vdW is close kin to rev-vdW-DF2, so their agreement shows little, and RPBE has no dispersion, so it binds large fragments too weakly. A star marks what is adsorbed. Each fragment is alone in its cell on a clean face, where a film that grows is crowded and rough. Energies are electronic, with no zero-point energy unless they say so. The slab is Ni40Si40, with its lowest 32 atoms held, in a cell of 1.16 nm² by 25 Å, with a dipole correction. Its k-mesh is 2×2 shifted for structures and 3×3 shifted for energies, which are extrapolated from a Gaussian smearing of 0.2 eV. Each energy had a search for lower electronic states. rev-vdW-DF2's also tested for a magnet, and the other methods have spin only where it found one. Wavenumbers are with the slab held still, so by the reduced mass the stretch of a bond to one of its atoms is too low, by up to about half where that atom is much the lighter. Reactants and products are each at their lowest found, and apart, from runs that aren't among those timed here. For a metal complex that any cycle doses, a whole silane, H2, O2, O3 and N2O, that is only among the forms in which it lands from the gas. Free molecules and solids were relaxed in rev-vdW-DF2 too, in cells and meshes of their own, and each method has one cutoff for them and the slab. Atoms count as bonded within 1.22 times the sum of their covalent radii plus 0.1 Å, and hollows of different stacking aren't told apart.", "search": "The learned potential PET-MAD began 18 scans and 40 guesses with the bonds half made, and refined the lowest, which it also tried at 24 other places. Another learned potential climbed from 32 copies of the lowest tops. DFT tried 3 of the lowest paths, and a lower one may exist. Moves between sites and conformers are taken to be faster than the step. One calculator jumped between all these structures, which is the likely cause of any warning on its trajectory's energy.", "known_errors": ["Against 15 barriers of small molecules on Ru, Rh, Ir and NiAl, derived from measurements (three are those of functionals that match molecular beams, one of them RPBE), the mean absolute error was 0.41 eV (46% of the mean size) in rev-vdW-DF2, 0.50 (55%) in r²SCAN+rVV10, 0.35 (39%) in optB88-vdW and 0.16 (18%) in RPBE. On average rev-vdW-DF2 put the 7 from the gas 0.56 eV (77%) too low, the 5 splittings on the surface 0.29 eV (31%) too low and the 3 recombinations 0.28 eV (22%) too high. In rev-vdW-DF2, 29 differences between them of over 0.2 eV (0.87 on average) were 58% off, and 86% had the right sign. So rev-vdW-DF2 missed our pass mark (0.2 eV and 25%, with differences under 50% off and 85% right in sign). RPBE met it. Trends between faces are barely tested. No measured case had a halogen, a precursor or a large ligand, or was on Mo or a silicide.", "A random 162 steps were searched again on PET-MAD alone, about three times as hard and from another seed. In rev-vdW-DF2 its top was over 0.1 eV lower (about 14% of a typical barrier) in 24, and that much higher in 11. Only 10 of the lower ones were converged saddles that lead to the products, and those were at most 0.5 eV lower.", "As a test of the program alone, VASP made r²SCAN+rVV10 single points on the same structures for 1099 steps of smaller fragments without spin. Its barriers differed from our DFT code's by a mean 0.004 eV (0.6% of their mean size), and by at most 0.03."], "outcome": "The top is a saddle that was converged on DFT's forces, with a negative curvature along its mode. DFT relaxations from its two sides gave the structures before and after it. Those could stop at 0.05 eV/Å, so either may be a shelf and no true minimum.", "top_above_the_reactants_eV": {"rev-vdW-DF2": 1.77, "r²SCAN+rVV10": 2.04, "optB88-vdW": 1.77, "RPBE": 2.0, "range": "0.27 eV, 14% of their mean size (0.27 eV without RPBE)"}, "top_above_the_free_molecule_eV": {"rev-vdW-DF2": -0.52, "r²SCAN+rVV10": -0.65, "optB88-vdW": -0.51, "RPBE": 1.22, "range": "1.87 eV, 258% of their mean size (0.14 eV without RPBE)", "signs": "differ, but only by RPBE's"}, "reaction_energy_eV": {"rev-vdW-DF2": -0.43, "r²SCAN+rVV10": -0.54, "optB88-vdW": -0.37, "RPBE": -0.2, "range": "0.34 eV, 88% of their mean size (0.17 eV without RPBE)", "signs": "agree"}, "rates": {"about": "By transition-state theory, at kT/h over the highest in free energy of the top and the two sides, with no tunnelling, diffusion or count of equivalent paths. Where two fragments meet, a constant is per site, and is to be multiplied by both coverages. The adsorbate's atoms vibrate harmonically on a rigid slab, with imaginary modes and those under 50 cm⁻¹ raised to that, which understates the entropy of what is loosely bound.", "°C": [200, 300, 400], "forward": {"rev-vdW-DF2_zero_point_change_to_the_top_eV": -0.07, "rev-vdW-DF2_prefactor_over_the_top_at_300_°C_per_s": "3.1e+13", "log10_rate_constant_per_s": {"rev-vdW-DF2": [-4.7, -1.5, 0.8], "r²SCAN+rVV10": [-7.6, -3.8, -1.2], "optB88-vdW": [-4.7, -1.4, 0.9], "RPBE": [-7.1, -3.4, -0.8], "range": [2.9, 2.4, 2.1], "range_without_RPBE": [2.9, 2.4, 2.1]}}, "backward": {"rev-vdW-DF2_zero_point_change_to_the_top_eV": -0.05, "rev-vdW-DF2_prefactor_over_the_top_at_300_°C_per_s": "3.0e+13", "log10_rate_constant_per_s": {"rev-vdW-DF2": [-9.6, -5.5, -2.6], "r²SCAN+rVV10": [-13.6, -8.8, -5.4], "optB88-vdW": [-8.9, -4.9, -2.1], "RPBE": [-9.5, -5.4, -2.6], "range": [4.7, 3.9, 3.3], "range_without_RPBE": [4.7, 3.9, 3.3]}}, "from_the_gas": {"about": "Of an ideal gas that is trapped at every collision, and then either leaves or takes this step, on 15 sites a nm².", "collisions_per_site_and_s_at_10_Pa": [5700.0, 5200.0, 4800.0], "log10_chance_per_collision": {"rev-vdW-DF2": [-0.5, -1.2, -1.8], "r²SCAN+rVV10": [0.0, -0.3, -0.9], "optB88-vdW": [-0.6, -1.3, -1.9], "RPBE": [-18.9, -16.5, -14.8], "range": [18.9, 16.2, 13.9], "range_without_RPBE": [0.6, 1.0, 1.0]}}}, "in_rev-vdW-DF2": {"apart": {"cyclo[CH(SiCl3)CHCHCHCH]*": "C to 1 Si (×2); C to 1 Ni (×2)", "(Cp)*": "C to 1 Si (×3); C to 1 Ni (×2)", "SiCl3*": "Si to 1 Si; Cl to 1 Ni"}, "along_the_path": {"before": {"eV_against_the_top_on_the_structures_mesh": -1.64, "parting_Si2–C5_Å": 1.87, "bonded": "C to 1 Si (×2); C to 1 Ni (×2)"}, "top": {"eV_against_the_top_on_the_structures_mesh": 0.0, "parting_Si2–C5_Å": 2.8, "bonded": "Cl to 1 Ni; C to 1 Si (×2); C to 1 Ni (×2)"}, "after": {"eV_against_the_top_on_the_structures_mesh": -0.86, "parting_Si2–C5_Å": 4.75, "bonded": "Cl to 1 Ni (×2); Cl to 1 Si; C to 1 Si (×2); C to 1 Ni (×2)"}}, "at_the_top": {"bonds_to_the_slab_Å": {"Cl3–Ni(s)": [2.42], "C7–Si(s)": [1.98], "C9–Si(s)": [1.94], "C11–Ni(s)": [2.19], "C13–Ni(s)": [2.23]}, "own_bonds_Å": {"Cl1–Si2": 2.11, "Si2–Cl3": 2.28, "Si2–Cl4": 2.18, "C5–C7": 1.47, "C7–C9": 1.54, "C9–C11": 1.51, "C5–C13": 1.42, "C11–C13": 1.41}, "bader_charge_e": -1.53, "bader_charges_e": {"Cl1": -0.71, "Si2": 1.6, "Cl3": -0.66, "Cl4": -0.72, "C5": -0.06, "C7": -0.53, "C9": -0.56, "C11": -0.12, "C13": -0.08}, "work_function_eV": {"clean": 5.01, "with_it": 5.18}, "d_band_centre_of_the_bonded_atoms_when_clean_eV": -1.77, "largest_move_of_a_slab_atom_Å": 0.37, "wavenumbers_cm-1": "82i 27 37 63 73 82 101 145 151 164 198 217 237 279 344 369 397 464 576 640 739 761 778 828 845 864 901 953 971 1019 1046 1051 1149 1199 1271 1353 1375 2969 2998 3030 3101 3117", "structure_Å": "Cl1 0.00 0.00 5.53; Si2 0.96 -0.88 3.87; Cl3 -0.86 -1.08 2.50; Cl4 1.84 0.84 2.88; C5 2.25 -2.60 2.07; H6 2.11 -1.53 1.89; C7 1.25 -3.63 1.74; H8 0.37 -3.62 2.40; C9 2.02 -4.97 1.79; H10 1.57 -5.74 2.42; C11 3.44 -4.58 2.12; H12 4.17 -5.29 2.51; C13 3.54 -3.17 2.24; H14 4.41 -2.62 2.58; Ni(s) -1.09 -1.33 0.11; Si(s) 0.43 -3.09 0.03; Si(s) 2.54 -5.52 0.00; Ni(s) 4.19 -3.83 0.21"}}, "notes": ["cyclo[CH(SiCl3)CHCHCHCH]* is taken as it lands from the gas, with no full bond from its Si to the slab. A form with one may be much lower, and may be the one in which it lands on another face."], "run_times": ["a search for a fragment's poses with the learned potential PET-MAD (94 atoms): 811 s on 16 vCPUs (AMD EPYC).", "a search for a step's saddles with the learned potential PET-MAD (94 atoms): 1,689 s on 16 vCPUs (AMD EPYC).", "rev-vdW-DF2 search for a saddle and its ends in our DFT code, with the learned potential PET-MAD choosing the steps (94 atoms): 2,930 s on 16 vCPUs (Intel Xeon).", "rev-vdW-DF2 relaxation of a slab in our DFT code (80 atoms): 40 s on 16 vCPUs (Intel Xeon).", "rev-vdW-DF2 single point on a slab in our DFT code, with a search for lower electronic states, 3 runs (80 to 94 atoms): 38 to 545 s each on 16 vCPUs (AMD EPYC, Intel Xeon).", "r²SCAN+rVV10 single point on a slab in our DFT code, with a search for lower electronic states, 2 runs (80 to 94 atoms): 283 to 477 s each on 16 vCPUs (AMD EPYC, Intel Xeon).", "optB88-vdW single point on a slab in our DFT code, with a search for lower electronic states, 2 runs (80 to 94 atoms): 35 to 110 s each on 16 vCPUs (AMD EPYC, Intel Xeon).", "RPBE single point on a slab in our DFT code, with a search for lower electronic states, 2 runs (80 to 94 atoms): 28 to 47 s each on 16 vCPUs (AMD EPYC).", "searches for saddles and their ends with a learned potential, and not DFT (94 atoms): 30 s on one shared H100.", "rev-vdW-DF2 force constants of an adsorbate by finite differences in our DFT code, 3 runs (94 atoms): 510 to 1,350 s each on 16 vCPUs (Intel Xeon)."]}